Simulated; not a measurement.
{"formula": "HfZr2Pd4As4", "space_group": "Pm", "property": "electric field gradients and quadrupole couplings", "method": {"name": "r²SCAN", "program": "dft", "known_error": "In our tests on 74 crystals, 83 quadrupole couplings of various elements lay typically 10% from the measured ones, and within 25% four times in five, though small ones can be far off."}, "notes": ["The gradients are for atoms at rest. Vzz is the tensor's principal value of largest size. A coupling is the size of eQVzz/h, for the isotope's tabulated quadrupole moment Q (Stone, IAEA, INDC(NDS)-0833, 2021). A site's number counts its element's sites in the structure's order.", "Spin–orbit coupling is left out, which can move the gradients at and beside Hf. In our tests it moved some heavy elements' by next to nothing, and Bi's in Bi₂Se₃ by over half."], "caution": "Some of these results are doubtful; see the notes after them.", "structure": {"cell": {"a": 6.616, "b": 3.915, "c": 7.697, "beta": 90.46}, "sites": [["Hf", "1a", 0, 0, 0], ["Zr", "1a", 0.4948, 0, 0.1314], ["Zr", "1b", 0.5741, 0.5, 0.5101], ["Pd", "1a", 0.4063, 0, 0.7582], ["Pd", "1a", 0.8936, 0, 0.3814], ["Pd", "1b", 0.1844, 0.5, 0.2595], ["Pd", "1b", 0.6774, 0.5, 0.8798], ["As", "1a", 0.2901, 0, 0.4461], ["As", "1a", 0.8148, 0, 0.6961], ["As", "1b", 0.2694, 0.5, 0.936], ["As", "1b", 0.785, 0.5, 0.194]], "relaxed_in": "r²SCAN", "starting_structure": "a calculated one from the Open Quantum Materials Database"}, "values": {"sites": {"Hf": {"Vzz_1e21_V_per_m2": -7.96, "asymmetry": 0.26, "isotope": "177Hf", "quadrupole_coupling_size_MHz": 649, "highest_NQR_line_MHz": 138}, "Zr1": {"Vzz_1e21_V_per_m2": -3.07, "asymmetry": 0.04, "isotope": "91Zr", "quadrupole_coupling_size_MHz": 13.1, "highest_NQR_line_MHz": 3.92}, "Zr2": {"Vzz_1e21_V_per_m2": 4.88, "asymmetry": 0.79, "isotope": "91Zr", "quadrupole_coupling_size_MHz": 20.8, "highest_NQR_line_MHz": 5.68}, "Pd1": {"Vzz_1e21_V_per_m2": null}, "Pd2": {"Vzz_1e21_V_per_m2": null}, "Pd3": {"Vzz_1e21_V_per_m2": null}, "Pd4": {"Vzz_1e21_V_per_m2": null}, "As1": {"Vzz_1e21_V_per_m2": 2.97, "asymmetry": 0.43, "Vzz_axis": "at 49° to its shortest bond (to Pd)", "isotope": "75As", "quadrupole_coupling_size_MHz": 22.3, "highest_NQR_line_MHz": 11.5}, "As2": {"Vzz_1e21_V_per_m2": -15.4, "asymmetry": 0.87, "Vzz_axis": "towards a neighbouring Hf", "isotope": "75As", "quadrupole_coupling_size_MHz": 116, "highest_NQR_line_MHz": 64.8}, "As3": {"Vzz_1e21_V_per_m2": 12.4, "asymmetry": 0.15, "Vzz_axis": "towards a neighbouring Pd", "isotope": "75As", "quadrupole_coupling_size_MHz": 93.3, "highest_NQR_line_MHz": 46.8}, "As4": {"Vzz_1e21_V_per_m2": 5.66, "asymmetry": 0.36, "Vzz_axis": "at 15° to its shortest bond (to Pd)", "isotope": "75As", "quadrupole_coupling_size_MHz": 42.6, "highest_NQR_line_MHz": 21.8}}}, "ground_state": {"method": "r²SCAN", "program": "dft", "energy_above_hull_meV_per_atom": 1, "magnetic_order": "none"}, "notes_on_the_results": {"notes": ["In 10²¹ V/m², Vzz comes out as −3.33 (asymmetry 0.07) at Pd1, −2.92 (asymmetry 0.21) at Pd2, +1.69 (asymmetry 0.41) at Pd3 and +3.63 (asymmetry 0.13) at Pd4. That isn't given as a value, since it's what is left of large parts that cancel, on which our codes have disagreed.", "By Löwdin's projections, As2's p orbital along the axis of Vzz holds 1.35 electrons, and the two across it 1.20 each on average; As3's p orbital along the axis of Vzz holds 1.19 electrons, and the two across it 1.31 each on average; As4's p orbital along the axis of Vzz holds 1.27 electrons, and the two across it 1.30 each on average. These counts move charge from anions to cations, so they compare only between sites with like neighbours, and to about 0.03 electron. In our tests an imbalance of under 0.2 electron followed the gradient poorly.", "At Hf, Zr1 and Zr2, a coarser mesh of k-points may change the gradient by up to a quarter, or by 0.04 × 10²¹ V/m² where it is small.", "Where the asymmetry is near 1, Vzz's sign and axis say little."]}, "run_times": {"this_property": ["r²SCAN single point with electric field gradients, 2 runs (11 atoms): 34 s (450 k-points) and 46 s (924 k-points) on 16 vCPUs (AMD EPYC).", "r²SCAN single point (11 atoms, 450 k-points): 39 s on 16 vCPUs (AMD EPYC).", "Together these used 32 vCPU-minutes."]}}